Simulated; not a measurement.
{"material": "amorphous SiO₂/largely crystalline HfO₂ with an oxide layer of 75% U and 25% Be", "family": "dipole layers between amorphous silica and largely crystalline hafnia", "design": {"dopant": "Be", "codopant": "U", "share": 75}, "added_cations_1e14_per_cm2": {"Be": 1.81, "U": 5.44}, "method": "Learned potentials made this structure. NEP89 quenched the two films, and PET-MAD relaxed them, and then, with every mass set to 25 u, melted the middle of the stack at 5000 K, held it at 3200 K for 4.5 ps, cooled it to 1400 K in 9 ps and then to 100 K, and relaxed it. r²SCAN at 500 eV (PAW, Γ point, dipole correction) then relaxed it for up to 12 steps, towards 0.12 eV/Å. Atoms tagged 0 stayed where the potentials put them, and those tagged 2 moved as one body. The undoped stacks' and crystalline oxides' values were calculated beforehand in the DFT code, with the same PAW files. A threshold shift is the vacuum step of a blank, which is the same stack with a layer of HfO₂, less this stack's.", "check_against_measurements": "This method missed its check: for six elements, differences between mean shifts were 0.32 V off, where 0.25 was allowed and predicting no change gives 0.44. That supports a large change's direction, and not its size. The other quantities are unchecked. No measured shift was compared for Be. No measured shift was compared for U.", "limits": "There is no silicon channel, gate metal or fixed charge, and the layer was put at the interface by hand. The potentials have no explicit long-range electrostatics. PET-MAD's energies favour large dipoles more than r²SCAN's do, so it probably exaggerates differences between layers. The slab's free faces can set its gap. The melt's height is fixed by an assumed volume for each oxide, which the added thickness mostly repeats.", "note": "This is one small glass. Its step scatters from glass to glass by 0.6 to 1.2 V, depending on the layer, so only the mean of many is a prediction. A state's shares are as the DFT code divides it among the atoms, and another division would give other shares.", "zero_of_the_shifts": "The blank only adds HfO₂ to HfO₂, which should shift nothing, yet its vacuum step lies 0.26 ± 0.05 V from that of the stack with no layer, for an unknown cause. So the zero of these shifts is unsure by about that much, and those from the blank were mostly more negative than the measured ones. This layer's mean shift is negative from the blank and positive from the stack with no layer, so the calculation doesn't show which way it moves a threshold.", "threshold_shift_of_all_cells_V": {"mean": -0.044, "standard_error": 0.062, "cells": 123, "mean_from_the_stack_with_no_layer": 0.228}, "r2SCAN": {"vacuum_step_hafnia_less_silica_eV": -0.725, "slab_gap_eV": 0.941, "highest_filled_state_shares": {"O": 0.95, "Si": 0.0, "Hf": 0.05, "U": 0.0, "Be": 0.0}, "lowest_empty_state_shares": {"O": 0.09, "Si": 0.0, "Hf": 0.0, "U": 0.9, "Be": 0.0}, "threshold_shift_V": -0.698, "largest_force_left_eV_per_angstrom": 0.114, "dopants": {"Be": {"effective_coordination_number": 3.08, "oxygen_bond_angstrom": 1.574, "share_of_its_oxygens_on_Si": 0.29, "share_of_its_oxygens_on_Hf": 0.71}, "U": {"effective_coordination_number": 5.3, "oxygen_bond_angstrom": 2.061, "share_of_its_oxygens_on_Si": 0.27, "share_of_its_oxygens_on_Hf": 0.6}}, "Si_O_Si_bridges": 42, "oxygens_on_one_Si": 13, "O_O_bonds": 0}, "structure_from_the_learned_potentials": {"cell_angstrom": [10.5, 10.5, 30.0], "elements": "O O Si O O O O O O Si Si O Si Si Si O O O Si O O O Si O O O Si Si O O Si O O O Si O Si O O Si O O O O O Si O Si O Si Si O O Si Si Si O O O O O Si O O O O Si Si O O O O Hf Hf O Hf O O Hf O Hf O O Hf Hf O Hf O Hf O O O O O O Hf O O O O O Hf O Hf O O Hf Hf O O Hf O O O O O O O O O Hf O O O O Hf O O Hf Hf Hf O O Hf O Hf Hf O O O O O Hf O U O O O O O O O O O O O O O U O U U U O O O U O O Be Be O", "tags": "1000010001111101010001000001111010010001110111011001110010010001001010101112121211112221212222111111221111212121222121221211221211112222222211221111111111111111111111111111", "positions_angstrom": [[5.216, 4.485, 10.198], [2.27, 1.735, 8.468], [4.449, 5.534, 6.27], [8.019, 7.15, 5.277], [8.524, 3.012, 6.502], [0.207, 4.762, 10.585], [5.318, 6.712, 5.529], [0.569, 9.319, 8.718], [6.514, 10.289, 7.768], [2.966, 0.792, 9.616], [1.741, 6.877, 12.647], [5.744, 8.583, 9.715], [0.644, 0.786, 11.546], [0.34, 0.71, 14.618], [6.81, 8.898, 8.585], [9.718, 8.23, 13.155], [5.598, 1.404, 5.905], [8.324, 9.045, 9.21], [6.651, 0.181, 6.17], [6.735, 7.722, 7.475], [9.37, 0.597, 7.921], [0.052, 7.14, 16.481], [8.494, 4.187, 7.614], [1.124, 5.967, 8.393], [9.398, 8.479, 6.968], [2.342, 7.92, 7.246], [1.857, 1.486, 6.88], [9.914, 3.393, 10.24], [4.206, 1.61, 10.285], [3.009, 5.8, 12.607], [7.629, 2.513, 12.227], [7.057, 4.287, 8.315], [0.614, 4.84, 18.478], [2.818, 5.676, 6.176], [5.484, 4.293, 8.66], [1.92, 4.819, 16.428], [4.62, 2.615, 6.402], [8.17, 0.663, 5.733], [8.886, 5.684, 7.198], [5.583, 8.114, 11.247], [8.409, 0.279, 18.889], [1.131, 2.587, 20.288], [1.88, 10.378, 6.648], [4.523, 6.33, 16.492], [0.39, 2.212, 10.79], [1.32, 5.785, 9.998], [4.791, 5.529, 7.865], [8.155, 4.321, 14.787], [4.178, 1.364, 12.872], [1.972, 9.331, 7.881], [1.638, 6.504, 6.926], [8.522, 3.112, 11.014], [2.06, 0.334, 10.892], [4.053, 5.274, 11.103], [9.27, 1.555, 6.598], [6.573, 7.714, 5.855], [2.282, 8.305, 13.227], [0.367, 1.914, 6.321], [4.869, 4.063, 5.67], [6.11, 2.832, 11.872], [4.868, 2.918, 8.004], [9.285, 6.987, 6.316], [3.149, 9.836, 8.873], [3.786, 3.769, 11.98], [9.59, 3.572, 8.642], [6.321, 9.27, 5.383], [4.604, 2.354, 11.686], [9.541, 9.507, 8.224], [4.948, 6.646, 11.332], [3.066, 2.214, 6.083], [2.843, 5.271, 10.041], [0.346, 6.641, 5.925], [2.85, 1.886, 19.168], [8.197, 4.421, 20.694], [10.0, 5.369, 21.032], [2.995, 0.696, 23.185], [8.679, 7.921, 19.899], [8.244, 9.788, 22.707], [4.706, 10.004, 20.588], [6.493, 7.383, 24.72], [9.612, 6.852, 14.748], [4.507, 9.24, 11.834], [3.178, 0.856, 20.941], [7.104, 7.01, 19.216], [9.994, 5.944, 23.197], [2.99, 4.57, 24.67], [8.248, 3.279, 24.293], [6.452, 1.469, 17.159], [4.746, 8.531, 24.291], [7.272, 6.986, 17.113], [1.246, 7.06, 22.904], [4.743, 1.815, 22.9], [4.745, 7.062, 22.902], [2.992, 9.82, 24.653], [6.672, 5.881, 21.038], [8.051, 9.702, 20.564], [3.584, 8.578, 19.894], [6.348, 3.441, 20.174], [8.905, 2.722, 20.032], [7.936, 5.059, 18.76], [9.993, 7.382, 24.719], [2.994, 5.943, 23.197], [6.495, 0.45, 21.121], [1.278, 4.6, 20.399], [9.64, 4.646, 15.415], [5.405, 4.02, 17.823], [6.494, 5.946, 23.194], [1.04, 8.866, 17.189], [9.998, 2.13, 24.713], [7.51, 0.875, 12.358], [8.244, 8.534, 24.292], [3.356, 3.73, 19.448], [8.249, 4.538, 22.714], [1.248, 1.814, 22.895], [1.24, 9.786, 22.706], [0.547, 9.937, 15.601], [6.497, 9.826, 24.663], [9.792, 0.359, 21.06], [4.75, 9.787, 22.707], [9.999, 4.572, 24.671], [3.892, 7.746, 18.175], [2.994, 2.126, 24.72], [7.148, 3.843, 15.924], [4.127, 4.119, 14.597], [4.74, 4.536, 22.714], [4.744, 3.279, 24.295], [6.275, 8.743, 19.875], [6.495, 4.573, 24.665], [0.386, 3.461, 16.698], [4.802, 4.817, 20.424], [3.872, 4.361, 16.447], [2.949, 5.611, 21.065], [8.243, 7.063, 22.902], [9.996, 0.695, 23.187], [6.494, 2.132, 24.716], [1.245, 8.53, 24.291], [6.494, 0.697, 23.188], [2.997, 7.38, 24.723], [9.994, 9.824, 24.662], [8.246, 1.814, 22.9], [9.297, 0.503, 14.138], [2.019, 7.129, 17.981], [1.247, 3.278, 24.293], [1.245, 4.534, 22.712], [4.673, 0.356, 16.711], [2.958, 9.4, 17.151], [1.238, 1.974, 17.884], [8.146, 3.258, 13.565], [0.585, 2.16, 15.234], [1.276, 7.026, 11.068], [5.047, 6.324, 19.142], [1.129, 0.72, 13.131], [9.154, 2.646, 17.491], [0.658, 6.236, 13.645], [2.891, 0.193, 14.958], [0.525, 10.036, 18.681], [7.943, 8.404, 14.875], [5.408, 8.846, 17.138], [7.158, 3.189, 17.932], [7.006, 8.34, 11.984], [10.102, 1.285, 19.26], [8.444, 9.632, 12.886], [6.212, 7.417, 15.57], [5.062, 7.894, 14.198], [7.777, 5.862, 14.362], [3.693, 2.2, 16.953], [3.557, 9.963, 13.414], [4.45, 0.567, 18.776], [9.862, 10.354, 11.396], [3.449, 4.49, 13.354], [1.147, 5.966, 17.429], [5.362, 10.411, 14.951]]}, "structure_after_r2SCAN": {"cell_angstrom": [10.5, 10.5, 30.0], "elements": "O O Si O O O O O O Si Si O Si Si Si O O O Si O O O Si O O O Si Si O O Si O O O Si O Si O O Si O O O O O Si O Si O Si Si O O Si Si Si O O O O O Si O O O O Si Si O O O O Hf Hf O Hf O O Hf O Hf O O Hf Hf O Hf O Hf O O O O O O Hf O O O O O Hf O Hf O O Hf Hf O O Hf O O O O O O O O O Hf O O O O Hf O O Hf Hf Hf O O Hf O Hf Hf O O O O O Hf O U O O O O O O O O O O O O O U O U U U O O O U O O Be Be O", "tags": "1000010001111101010001000001111010010001110111011001110010010001001010101112121211112221212222111111221111212121222121221211221211112222222211221111111111111111111111111111", "positions_angstrom": [[5.217, 4.511, 10.2], [2.27, 1.735, 8.468], [4.449, 5.534, 6.27], [8.019, 7.15, 5.277], [8.524, 3.012, 6.502], [0.213, 4.726, 10.594], [5.318, 6.712, 5.529], [0.569, 9.319, 8.718], [6.514, 10.289, 7.768], [2.929, 0.779, 9.62], [1.673, 6.884, 12.638], [5.752, 8.564, 9.718], [0.605, 0.755, 11.569], [0.284, 0.704, 14.626], [6.81, 8.898, 8.585], [9.665, 8.25, 13.22], [5.598, 1.404, 5.905], [8.321, 9.046, 9.21], [6.651, 0.181, 6.17], [6.735, 7.722, 7.475], [9.37, 0.597, 7.921], [-0.128, 7.121, 16.478], [8.494, 4.187, 7.614], [1.124, 5.967, 8.393], [9.398, 8.479, 6.968], [2.342, 7.92, 7.246], [1.857, 1.486, 6.88], [9.871, 3.386, 10.249], [4.168, 1.598, 10.284], [2.94, 5.805, 12.602], [7.56, 2.525, 12.217], [7.057, 4.287, 8.315], [0.422, 4.83, 18.5], [2.818, 5.676, 6.176], [5.484, 4.293, 8.66], [1.751, 4.796, 16.458], [4.62, 2.615, 6.402], [8.17, 0.663, 5.733], [8.886, 5.684, 7.198], [5.569, 8.108, 11.246], [8.121, 0.229, 18.895], [0.818, 2.532, 20.301], [1.88, 10.378, 6.648], [4.411, 6.322, 16.446], [0.28, 2.162, 10.811], [1.297, 5.774, 9.993], [4.791, 5.529, 7.865], [7.989, 4.315, 14.813], [3.994, 1.358, 12.852], [1.972, 9.331, 7.881], [1.638, 6.504, 6.926], [8.465, 3.18, 11.042], [2.003, 0.325, 10.879], [4.031, 5.278, 11.089], [9.27, 1.555, 6.598], [6.573, 7.714, 5.855], [2.221, 8.336, 13.151], [0.367, 1.914, 6.321], [4.869, 4.063, 5.67], [6.028, 2.784, 11.88], [4.868, 2.918, 8.004], [9.285, 6.987, 6.316], [3.149, 9.836, 8.873], [3.742, 3.779, 11.957], [9.59, 3.572, 8.642], [6.321, 9.27, 5.383], [4.516, 2.334, 11.692], [9.541, 9.507, 8.224], [4.899, 6.661, 11.356], [3.066, 2.214, 6.083], [2.826, 5.282, 10.029], [0.346, 6.641, 5.925], [2.593, 1.843, 19.233], [7.907, 4.363, 20.758], [9.702, 5.304, 21.052], [2.692, 0.646, 23.23], [8.382, 7.854, 20.051], [7.942, 9.738, 22.751], [4.421, 9.978, 20.636], [6.19, 7.333, 24.765], [9.511, 6.795, 14.744], [4.559, 9.282, 11.836], [2.891, 0.807, 20.972], [6.841, 6.975, 19.288], [9.691, 5.894, 23.241], [2.688, 4.52, 24.715], [7.945, 3.229, 24.338], [6.2, 1.489, 17.127], [4.443, 8.481, 24.335], [7.087, 7.036, 17.166], [0.943, 7.01, 22.949], [4.44, 1.764, 22.944], [4.442, 7.012, 22.947], [2.689, 9.77, 24.698], [6.384, 5.846, 21.069], [7.761, 9.669, 20.61], [3.319, 8.534, 19.94], [6.047, 3.431, 20.184], [8.54, 2.69, 19.978], [7.661, 5.007, 18.782], [9.69, 7.332, 24.764], [2.692, 5.893, 23.241], [6.206, 0.39, 21.158], [0.986, 4.555, 20.452], [9.493, 4.618, 15.409], [5.178, 3.966, 17.802], [6.191, 5.896, 23.238], [0.854, 8.845, 17.207], [9.695, 2.079, 24.758], [7.511, 0.877, 12.276], [7.942, 8.484, 24.336], [3.124, 3.663, 19.508], [7.947, 4.488, 22.758], [0.946, 1.764, 22.939], [0.937, 9.735, 22.751], [0.457, 9.932, 15.609], [6.194, 9.776, 24.707], [9.496, 0.332, 21.061], [4.447, 9.736, 22.752], [9.696, 4.522, 24.716], [3.708, 7.758, 18.23], [2.692, 2.076, 24.765], [6.983, 3.909, 15.982], [3.948, 4.077, 14.586], [4.437, 4.486, 22.759], [4.441, 3.229, 24.34], [5.987, 8.736, 19.788], [6.192, 4.522, 24.709], [0.205, 3.435, 16.729], [4.503, 4.806, 20.501], [3.686, 4.354, 16.42], [2.643, 5.575, 21.091], [7.94, 7.013, 22.947], [9.694, 0.644, 23.232], [6.192, 2.082, 24.761], [0.942, 8.479, 24.336], [6.192, 0.647, 23.233], [2.694, 7.33, 24.767], [9.691, 9.774, 24.706], [7.943, 1.764, 22.945], [9.22, 0.487, 14.154], [1.872, 7.108, 17.938], [0.944, 3.228, 24.337], [0.942, 4.484, 22.756], [4.443, 0.364, 16.738], [2.75, 9.466, 17.289], [0.997, 1.929, 17.918], [7.987, 3.233, 13.605], [0.496, 2.15, 15.261], [1.207, 7.013, 11.06], [4.775, 6.264, 19.147], [1.074, 0.733, 13.156], [8.96, 2.604, 17.494], [0.597, 6.247, 13.655], [2.809, 0.042, 15.006], [0.206, 9.949, 18.675], [7.8, 8.394, 14.868], [5.182, 8.873, 17.07], [6.93, 3.172, 17.986], [6.985, 8.296, 12.01], [9.812, 1.239, 19.248], [8.385, 9.628, 12.896], [6.073, 7.417, 15.592], [4.922, 7.925, 14.197], [7.641, 5.853, 14.356], [3.462, 2.177, 16.921], [3.614, 9.901, 13.467], [4.233, 0.576, 18.822], [9.846, 10.269, 11.451], [3.345, 4.482, 13.315], [0.992, 5.924, 17.458], [5.235, 10.47, 14.918]]}, "run_times": ["melt and quench of 2 cells with the learned potential PET-MAD, 64 runs (172 atoms): 2,895 to 4,950 s each on 4 vCPUs (AMD EPYC, Intel Xeon).", "r²SCAN relaxation, 128 runs (172 atoms): 465 to 4,455 s each on 16 vCPUs (AMD EPYC, Intel Xeon).", "HSE06 single point, 4 runs (172 atoms): 569 to 924 s each on 16 vCPUs (AMD EPYC)."]}